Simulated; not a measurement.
{"formula": "MgNiCu", "space_group": "Imma", "property": "electric field gradients and quadrupole couplings", "method": {"name": "r²SCAN", "program": "our DFT code", "known_error": "In our tests on 74 crystals, 83 quadrupole couplings of various elements lay typically 10% from the measured ones, and within 25% four times in five, though small ones can be far off."}, "notes": ["The gradients are for atoms at rest. Vzz is the tensor's principal value of largest size. A coupling is the size of eQVzz/h, for the isotope's tabulated quadrupole moment Q (Stone, IAEA, INDC(NDS)-0833, 2021).", "The gradient at Ni is less sure than the known error says. In our repeats of gradients over 0.3 × 10²¹ V/m² that passed our other checks, our DFT code's and VASP's sizes differed by over a quarter at 17 of 48 sites of Ni and 12 of 44 of Ir, against 4% of all others."], "caution": "Some of these results are doubtful; see the notes after them.", "values": {"sites": {"Mg": {"Vzz_1e21_V_per_m2": -0.38, "asymmetry": 0.97, "isotope": "25Mg", "quadrupole_coupling_size_MHz": 1.85, "highest_NQR_line_MHz": 0.492}, "Ni": {"Vzz_1e21_V_per_m2": -4.76, "asymmetry": 0.05, "isotope": "61Ni", "quadrupole_coupling_size_MHz": 18.6, "highest_NQR_line_MHz": 9.32}, "Cu": {"Vzz_1e21_V_per_m2": -6.35, "asymmetry": 0.08, "Vzz_axis": "at 41° to its shortest bond (to Cu)", "isotope": "63Cu", "quadrupole_coupling_size_MHz": 33.8, "highest_NQR_line_MHz": 16.9}}}, "structure": {"cell": {"a": 4.813, "b": 4.893, "c": 6.819}, "sites": [["Mg", "4e", 0, 0.25, 0.6277], ["Ni", "4a", 0, 0, 0], ["Cu", "4c", 0.25, 0.25, 0.25]], "relaxed_in": "r²SCAN", "starting_structure": "a calculated one from the Alexandria database"}, "ground_state": {"method": "r²SCAN", "program": "our DFT code", "energy_above_hull_meV_per_atom": 14, "magnetic_order": "none"}, "notes_on_the_results": {"notes": ["Among the atoms of Cu, Vzz lies along 2 different directions.", "By Löwdin's projections, Cu's d orbitals hold 9.80 electrons, and dxy + dx²−y² − (dxz + dyz)/2 − dz² is +0.04, with z along the axis of Vzz. These counts move charge from anions to cations, so they compare only between sites with like neighbours, and to about 0.03 electron. A positive imbalance makes Vzz more positive, but uneven p orbitals, which aren't counted, often outweigh it.", "At Mg and Ni, a coarser mesh of k-points may change the gradient by up to a quarter, or by 0.04 × 10²¹ V/m² where it is small.", "Where the asymmetry is near 1, Vzz's sign and axis say little."]}, "run_times": {"this_property": ["Our DFT code, r²SCAN single point with electric field gradients (6 atoms, 17×17×17 k-mesh): 20 s on 16 vCPUs (AMD EPYC).", "Our DFT code, r²SCAN single point with electric field gradients (6 atoms, 13×13×13 k-mesh): 41 s on 4 vCPUs (AMD EPYC).", "Our DFT code, r²SCAN single point (6 atoms, 10×10×10 k-mesh): 24 s on 4 vCPUs (AMD EPYC).", "Together these used 9.7 vCPU-minutes."]}}